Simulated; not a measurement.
{"material": "Fm-3m ScSe(100) on P4/mmm TiAl(001)", "family": "joints between two conductors", "design": {"substrate": "TiAl", "film": "ScSe", "fit": 1}, "method": "One abrupt interface between two stoichiometric slabs in vacuum, at 0 K, with the film strained to the substrate. Indices are on the axes of each space group's standard setting. Each crystal was relaxed beforehand in r²SCAN+rVV10 in VASP. The learned potential PET-MAD ranked its faces and endings, and with D3 chose the arrangement, and but for magnetic metals and some other magnets set the film's thinning and inner displacements and each slab's far face, which DFT holds as they are. r²SCAN+rVV10 in our DFT code (PAW, 480 eV, dipole correction) relaxed up to 6 Å on each side of the interface, and the same atoms of each slab alone, for up to three pairs of endings. The values are those of the pair with the highest work of separation less the cost of its two cuts, which is the potential's less what the bare slabs gain in DFT.", "check_against_measurements": {"summary": "The works were compared with published values for 30 pairs. The 6 pairs of solid elements, whose values rest on estimated surface energies, were 0.27 J/m² off (root mean square), but the 24 of a metal on a carbide, nitride or boride, mostly measured as liquid drops and then raised by 28% (the median by which the solid metals' calculated surface energies exceed their liquids' measured surface tensions), were 1.3 J/m² too high on average, and their differences hardly beat predicting none (1.15 against 1.26 J/m²). The work functions of 41 faces, nearly all of elements, were 0.31 eV off, and 0.11 eV too low on average. Works between other compounds, and the distance, are unchecked. About a fifth of the library was added after this comparison: most of its magnets, ordered alloys and semimetals, every crystal of over 24 atoms, and those with Pr, Nd or a noble gas.", "properties": {"work of separation": {"bar": "missed, with an error in a change of 1.18 J/m², against a bar of 0.45 and 1.44 for predicting no change", "least_change_taken_as_resolved": "1.45 J/m²"}, "contact potential": {"bar": "missed, with an error in a change of 0.41 eV, against a bar of 0.30 and 0.82 for predicting no change", "least_change_taken_as_resolved": "0.45 eV"}}}, "warnings": ["Nothing tests how far the two crystals would react in time, or whether this interface could be grown. Other faces, endings or oxygen contents can give very different values."], "substrate": {"formula": "TiAl", "space_group": "P4/mmm", "lattice_lengths_A": [2.806, 2.806, 4.061], "face": "(001)", "cells_in_the_ending": 1, "outer_planes_before_relaxing": "Ti, Al at 2.0 Å", "on_the_relaxed_bare_face": "each element's outermost atom lies at a depth of 0.0 Å for Ti and 1.9 Å for Al", "bare_work_function_eV": 4.7}, "film": {"formula": "ScSe", "space_group": "Fm-3m", "lattice_lengths_A": [5.454, 5.454, 5.454], "face": "(100)", "cells_in_the_ending": 1, "outer_planes_before_relaxing": "ScSe, ScSe at 2.7 Å", "on_the_relaxed_bare_face": "each element's outermost atom lies at a depth of 0.0 Å for Se and 0.4 Å for Sc", "note": "The lattice lengths are the unstrained crystal's, and the bare levels the strained film's.", "bare_work_function_eV": 2.92}, "fit": "1 cell of ScSe(100) on 2 of TiAl(001), with [01-1] along [110], in 15.7 Å² and 22 atoms; the film is strained by +2.9% and +2.9% in the plane and −0.7% along its normal", "values": {"work_of_separation_J_per_m2": 2.8, "shortest_distance_across_A": 2.79, "contact_potential_eV": -1.78}, "standard_errors": {}, "definitions": {"work_of_separation_J_per_m2": "The energy to part the interface into two relaxed slabs, with the film still strained.", "shortest_distance_across_A": "The shortest distance between an atom of the substrate and one of the film.", "contact_potential_eV": "The film's work function less the substrate's, on the bare faces that join."}, "search": ["the learned potential PET-MAD, with D3's dispersion, relaxed 32 placings of 2 pairs of endings, and has a work of separation of 2.90 J/m² for this one", "TiAl ends, before relaxing and in one cell of its face, in Ti, Al at 2.0 Å", "ScSe ends, before relaxing and in one cell of its face, in ScSe, ScSe at 2.7 Å"], "other_endings": ["in the same DFT with TiAl ending in Al, Ti at 2.0 Å, which ranks 1.15 J/m² behind: contact potential −1.24 eV and work of separation 1.62 J/m², with a bare work function of 4.16 eV for TiAl and Sc–Al nearest across (its joined cell's furthest atom, of Sc, moved 0.56 Å)"], "bonding": "shortest distance across 2.79 Å (Se–Ti, the film's atom first); contacts within 1.17 times their covalent radii and 0.7 Å of both atoms' shortest: Se–Ti 25.4 per nm² at 2.79–2.80 Å, Sc–Ti 25.4 per nm² at 3.14 Å", "structure": {"cell_A": [[2.806, 2.806, 0.0], [-2.806, 2.806, 0.0], [0.0, 0.0, 38.4]], "symbols": "Al Ti Al Ti Al Ti Al Ti Al Ti Al Ti Sc Se Sc Se Sc Se Sc Se Sc Se", "substrate_atoms": 12, "positions_from_the_learned_potential_A": [[1.4, 1.4, 7.66], [2.8, 2.81, 9.57], [1.4, 1.4, 11.61], [-0.0, 5.61, 13.63], [-1.4, 4.21, 15.65], [-0.0, 5.61, 17.65], [1.4, 4.21, 7.66], [-0.0, 2.81, 9.57], [1.4, 4.21, 11.61], [-0.0, 2.8, 13.63], [1.4, 4.21, 15.64], [-0.0, 2.8, 17.65], [1.4, 1.42, 30.42], [-1.4, 1.42, 30.74], [-1.4, 1.42, 27.98], [1.4, 1.42, 27.87], [1.41, 1.42, 25.23], [-1.4, 1.42, 25.23], [-1.4, 1.4, 22.44], [1.4, 1.41, 22.61], [1.39, 1.4, 20.04], [1.4, 4.21, 19.58]], "relaxed_positions_A": [[1.4, 1.4, 7.66], [2.8, 2.81, 9.57], [1.4, 1.4, 11.61], [-0.0, 5.61, 13.63], [-1.41, 4.21, 15.65], [-0.0, 5.61, 17.63], [1.4, 4.21, 7.66], [-0.0, 2.81, 9.57], [1.4, 4.21, 11.61], [-0.0, 2.81, 13.63], [1.4, 4.21, 15.63], [-0.0, 2.8, 17.63], [1.4, 1.4, 30.45], [-1.41, 1.4, 30.77], [-1.4, 1.4, 28.01], [1.4, 1.4, 27.9], [1.4, 1.41, 25.26], [-1.4, 1.41, 25.26], [-1.41, 1.41, 22.43], [1.4, 1.41, 22.64], [1.4, 1.4, 20.06], [1.4, 4.21, 19.6]], "largest_force_eV_per_A": 0.024}, "run_times": ["structure search with the learned potential PET-MAD and D3 (22 atoms): 80 s on 16 vCPUs (AMD EPYC).", "r²SCAN+rVV10 relaxation of a slab in our DFT code, 5 runs (10 to 22 atoms): 17 to 87 s each on 16 vCPUs (AMD EPYC, Intel Xeon).", "r²SCAN+rVV10 single point of a slab in our DFT code, 5 runs (10 to 22 atoms): 11 to 42 s each on 16 vCPUs (AMD EPYC)."]}